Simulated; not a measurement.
{"formula": "MgRuGe4", "space_group": "I4/mcm", "property": "Mössbauer parameters", "of": {"nucleus": "99Ru"}, "method": {"name": "r²SCAN", "program": "dft", "known_error": "In our tests its isomer shifts missed 11 measured ones by 0.06 mm/s on average, of a range of 1.9."}, "notes": ["The parameters are for atoms at rest. Velocities are for the γ ray of 89.4 keV. The coupling is eQVzz, for the excited level's tabulated quadrupole moment Q of +231 mb (Stone, IAEA, INDC(NDS)-0833, 2021).", "The isomer shift is against Ru metal, from the density at the nucleus by a straight line that is fitted to the measured shifts of 11 sites. Four of those are complex ions, which we calculated in salts of our own choice. We haven't compared this nucleus's calculated couplings with measured ones."], "caution": "Some of these results are doubtful; see the notes after them.", "structure": {"cell": {"a": 6.203, "c": 10.557}, "sites": [["Mg", "4c", 0, 0, 0], ["Ru", "4a", 0, 0, 0.25], ["Ge", "16l", 0.1461, 0.6461, 0.1432]], "relaxed_in": "r²SCAN", "starting_structure": "a calculated one, made by putting other elements into a structure from the Materials Project or the Crystallography Open Database and relaxing it with the learned potential PET-OMat"}, "values": {"sites": {"Ru": {"isomer_shift_mm_per_s": -0.43, "quadrupole_coupling_mm_per_s": 0.05, "Vzz_1e21_V_per_m2": 0.62, "asymmetry": 0, "Vzz_axis": "along c (towards a neighbouring Mg)"}}}, "ground_state": {"method": "r²SCAN", "program": "dft", "energy_above_hull_meV_per_atom": 72, "magnetic_order": "none"}, "notes_on_the_results": {"notes": ["At Ru, a coarser mesh of k-points changes the quadrupole coupling by 0.01 mm/s.", "By Löwdin's projections, Ru's d orbitals hold 7.53 electrons, and dxy + dx²−y² − (dxz + dyz)/2 − dz² is −0.25, with z along the axis of Vzz. These counts move charge from anions to cations, so they compare only between sites with like neighbours, and to about 0.03 electron. A positive imbalance makes Vzz more positive, but uneven p orbitals, which aren't counted, often outweigh it."]}, "run_times": {"this_property": ["r²SCAN single point with electric field gradients (12 atoms, 10×10×10 k-mesh): 10 s on 16 vCPUs (AMD EPYC).", "r²SCAN single point with electric field gradients (12 atoms, 432 k-points): 15 s on 4 vCPUs (AMD EPYC).", "r²SCAN single point (12 atoms, 432 k-points): 22 s on 4 vCPUs (AMD EPYC).", "Together these used 5.1 vCPU-minutes."]}}